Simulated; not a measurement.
{"formula": "HfCr2", "space_group": "Cmcm", "property": "relaxed structure and formation energy", "method": {"name": "r²SCAN", "program": "dft", "known_error": "On magnetic metals in our tests, it missed measured formation enthalpies by 0.08 eV per atom and volumes by 2% on average. Its competing phases and elements may have used any of our builds. Put on one zero, their energies agreed within 0.13 meV per atom in nine of ten, but about one magnetic run in fifty ended in another state."}, "notes": ["A learned potential took the relaxation's first steps, and DFT finished it. No distortion of lower symmetry was looked for, except any that an order of spins or orbitals brings, so the crystal may be unstable against one.", "The values with spin–orbit coupling rest on a further run, with no atom moved and the spins started along c. All the others leave it out.", "The hull is built from a list of measured and predicted phases of these elements, in the same method. Most of those were relaxed by a learned potential and then loosely by DFT, which in a few left the potential's cell as it was.", "In our tests the cohesive energies of 22 transition metals missed by 0.4 eV per atom on average, and a compound carries its elements' errors in proportion.", "The states at the Fermi level are averaged over about 0.1 eV.", "A label such as Hf1 counts that element's sites, in the structure's order.", "r²SCAN puts the magnetic metals Cr, Fe and Co too low in energy beside many of their compounds, so one that has been made can seem unstable, most of all where that element is among its competing phases. In our tests, the formation energies of CoSb, Co₂P, Zr₂Co, HfCo₂, FeGe, FeSi and Cr₃Si lay about 0.1 to 0.2 eV per atom above measured ones, but those of Pt's alloys with Cr or Fe (CrPt₃, FePt, FePt₃ and Fe₃Pt) lay about as far below.", "r²SCAN can give a metal moments that are too large, or that the real one lacks, and can choose the wrong order."], "structure": {"cell": {"a": 5.241, "b": 8.635, "c": 16.711}, "sites": [["Hf", "8f", 0, 0.1489, 0.1561], ["Hf", "8f", 0, 0.4872, 0.0936], ["Cr", "4a", 0, 0, 0], ["Cr", "4c", 0, 0.6384, 0.25], ["Cr", "8d", 0.25, 0.25, 0], ["Cr", "8f", 0, 0.1833, 0.6248], ["Cr", "8g", 0.2486, 0.3959, 0.25]], "relaxed_in": "r²SCAN", "before_relaxation": {"source": "a calculated one from the Materials Project", "space_group": "P6_3/mmc", "cell": {"a": 5.002, "c": 16.192}, "sites": [["Hf", "4e", 0, 0, 0.0946], ["Hf", "4f", "1/3", "2/3", 0.1562], ["Cr", "4f", "1/3", "2/3", 0.6232], ["Cr", "6g", 0.5, 0, 0], ["Cr", "6h", 0.835, 0.67, 0.25]]}}, "values": {"formation_energy_eV_per_atom": 0.099, "energy_above_hull_meV_per_atom": 99, "cohesive_energy_eV_per_atom": 4.35, "band_gap_eV": 0.0, "states_at_fermi_level_per_eV_per_atom": 0.62, "unenhanced_sommerfeld_coefficient_mJ_per_K2_per_mol_of_atoms": 1.45, "density_g_per_cm3": 9.92, "volume_Å3_per_atom": 15.76, "magnetic_order": "ferrimagnetic", "kind_of_order_is_decided_in_this_method": true, "net_moment_μB_per_formula_unit": 0.06, "formation_energy_with_spin_orbit_eV_per_atom": 0.095, "band_gap_with_spin_orbit_eV": 0.0, "states_at_fermi_level_with_spin_orbit_per_eV_per_atom": 0.64, "dimensions_of_bonding": 3, "is_polar": false, "nearest_neighbours_Å": {"Cr–Cr": 2.47, "Hf–Cr": 2.89}, "neighbours": {"Hf1 and Hf2": "12 Cr at 2.89 to 3.06 Å and 4 Hf at 3.10 to 3.15 Å", "Cr1, Cr2, Cr3, Cr4 and Cr5": "6 Cr at 2.47 to 2.64 Å and 6 Hf at 2.89 to 3.06 Å [icosahedron]"}, "lowest_mixture_of_other_formulas": [{"formula": "Cr", "share_of_atoms": 0.667}, {"formula": "Hf", "share_of_atoms": 0.333}], "energy_above_that_mixture_meV_per_atom": 99}, "measured": ["The measured melting point is 2143 K, by melting-point measurements, for the crystal whose published structure has space group P6_3/mmc (Rudy and Windisch, Journal of the Less-Common Metals, 1968).", "Another published value of the melting point is 2098 K, for the crystal whose published structure has space group P6_3/mmc (assessed by the Alloy Phase Diagram Program).", "Measured on Cr2Hf (C14, P63/mmc): density 10.2 g/cm³."], "notes_on_the_results": {"notes": ["The crystal's relaxation began in space group P6_3/mmc with 24 atoms in the primitive cell, and didn't keep that symmetry.", "The formation energy is relative to hcp Hf and antiferromagnetic bcc Cr.", "Another structure of this formula, one from the Materials Project in space group Fd-3m, lies 14 meV per atom below the crystal. That structure has a formation energy of 0.085 eV per atom and 15.7 Å³ per atom, and is listed with 6 atoms in its primitive cell. On its own mesh of k-points, that structure's gap is zero in r²SCAN. The Materials Project or the COD lists a sample in that space group."]}, "run_times": {"relaxation_and_ground_state": ["The learned potential PET-OMat, first guess at the structure, which DFT may not use (24 atoms): 8 s on 4 vCPUs (Intel Xeon).", "r²SCAN single point, 2 runs (24 atoms): 29 s (147 k-points, light settings) and 38 s (50 k-points, spin-polarised) on 4 vCPUs.", "r²SCAN single point, 88 runs (spin-polarised): from 16 s (24 atoms, 147 k-points, light settings) to 30 min (48 atoms, 200 k-points) on 16 vCPUs, summing to 3.5 h.", "r²SCAN relaxation, 9 runs (spin-polarised): from 60 s (24 atoms, 192 k-points, 5 steps) to 53 min (48 atoms, 128 k-points, 16 steps) on 16 vCPUs, summing to 94 min.", "r²SCAN single point, unfinished (48 atoms, 98 k-points, spin-polarised, light settings): 5.0 h on 16 vCPUs (Intel Xeon).", "r²SCAN single point, 2 runs (24 atoms, 147 k-points, spin-polarised, light settings): 4.8 min each on 16 vCPUs (AMD EPYC).", "r²SCAN single point (24 atoms, 196 k-points, spin-polarised, light settings): 13 min on 32 vCPUs (Intel Xeon).", "r²SCAN single point with band energies (24 atoms, 300 k-points, bands at 128 k-points, spin-polarised): 3.1 min on 16 vCPUs (AMD EPYC).", "r²SCAN single point with density of states (24 atoms, 60 k-points, 480-point k-mesh for the density of states, spin-polarised): 37 s on 16 vCPUs (Intel Xeon).", "r²SCAN+SOC single point with density of states (24 atoms, 60 k-points, 480-point k-mesh for the density of states): 2.9 min on 16 vCPUs (AMD EPYC).", "Together these used 173 vCPU-hours."]}}